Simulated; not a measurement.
{"material": "amorphous Ba₀.₆Si₀.₄O₁.₄ on Ge₇Sn", "family": "amorphous insulators on silicon, germanium and other cubic channels", "design": {"channel": "Ge7Sn", "host": "Ba", "guest": "Si", "share": 0.4, "nitrogen": 0}, "what": "one cell of amorphous Ba₀.₆Si₀.₄O₁.₄", "formula": "Ba25O59Si17", "method": "Quenched from the melt with the learned potential PET-MAD, which also gave the vibrations, and relaxed with its cell in r²SCAN (our DFT code). The gap with vibrations is from one snapshot, so its difference from the gap at rest is noisy. A gap is at Γ. It passes over one filled level for every 20 anions, and up to as many empty ones that are spread over fewer than ten atoms. The optical permittivity is from r²SCAN in VASP.", "check_against_measurements": {"summary": "This method failed its check, against internal photoemission from one group on 12 channels and photoemission from seven groups on silicon. Between channels, a change in the insulator's conduction edge over the channel's valence edge was 0.68 eV off (root mean square), where 0.5 was allowed and predicting no change gives 0.70. A change of insulator was 0.69 eV off for electrons, against 0.64, and 0.87 for holes, against 0.92. Without silica, both were about twice as far off as predicting no change. Against internal photoemission, the conduction edges of insulators other than silica lay 0.5 eV too low on silicon, on average, and 0.5 eV too high on germanium. Barriers for holes were 0.7 eV too high on average, and Al₂O₃'s and HfO₂'s on silicon 0.9 to 2.3 eV too high. Nine of the alloy channels weren't compared, SiGe among them. The channel's gap, which the barrier for electrons subtracts, is unchecked, as are the density, the permittivity and the bonds.", "properties": {}}, "caveats": ["By our own rule, a cell is partly crystallised if its cations' strongest Bragg peak is over half a perfect crystal's. Glassy ones have 0.15 to 0.4 of it, and some lie between.", "The hybrid's gaps of these glasses can miss those of real films by about 2 eV either way. Silica's is 9.9 eV against a measured 8.9 (Afanas'ev and Stesmans, 2000)."], "quench_ps": 13.8, "partly_crystallised": false, "density_g_cm3": 4.301, "optical_permittivity_zz": 2.81, "gap_ev": {"r2scan": 3.491, "hse06": 4.405, "dielectric_dependent_pbe0": 6.008, "dielectric_dependent_pbe0_with_vibrations": 5.7}, "cations": {"Ba": {"anions_around": 6.24, "median_bond_angstrom": 2.737}, "Si": {"anions_around": 4.0, "median_bond_angstrom": 1.625}}, "largest_force_left_ev_angstrom": 0.021, "structure_from_learned_potential": {"lattice_angstrom": [[12.343, 0.0, 0.0], [0.0, 12.343, 0.0], [0.0, 0.0, 12.343]], "sites_fractional": [["Ba", 0.721, 0.9612, 0.7942], ["Ba", 0.4853, 0.4657, 0.2435], ["O", 0.4278, 0.5139, 0.9015], ["Si", 0.5111, 0.7746, 0.6728], ["Si", 0.5973, 0.651, 0.4811], ["O", 0.833, 0.6601, 0.2312], ["O", 0.9352, 0.0116, 0.7536], ["Ba", 0.156, 0.3053, 0.4077], ["O", 0.1859, 0.2962, 0.1886], ["O", 0.6005, 0.0443, 0.1524], ["Ba", 0.8254, 0.4577, 0.1118], ["O", 0.0207, 0.9854, 0.0443], ["O", 0.1378, 0.5177, 0.4748], ["Si", 0.039, 0.541, 0.9909], ["Si", 0.4304, 0.2038, 0.8267], ["Ba", 0.2704, 0.6661, 0.0694], ["Si", 0.9311, 0.1608, 0.4508], ["Si", 0.6523, 0.2089, 0.7142], ["O", 0.8339, 0.2609, 0.0728], ["O", 0.4879, 0.6343, 0.4127], ["Ba", 0.651, 0.208, 0.0034], ["O", 0.9473, 0.2777, 0.5081], ["O", 0.2854, 0.8251, 0.2209], ["O", 0.2904, 0.4194, 0.0432], ["O", 0.6931, 0.501, 0.2839], ["Si", 0.514, 0.0652, 0.2533], ["O", 0.0053, 0.6214, 0.0864], ["O", 0.3654, 0.3091, 0.8832], ["Ba", 0.7547, 0.944, 0.4161], ["O", 0.4956, 0.3596, 0.0496], ["Ba", 0.569, 0.4786, 0.7256], ["Ba", 0.036, 0.6332, 0.3094], ["O", 0.8155, 0.1518, 0.3889], ["Ba", 0.0785, 0.7522, 0.7942], ["Si", 0.7694, 0.6011, 0.3277], ["O", 0.1624, 0.834, 0.9632], ["O", 0.1934, 0.5131, 0.2106], ["O", 0.4833, 0.1905, 0.2573], ["O", 0.1948, 0.8368, 0.4826], ["Si", 0.1385, 0.9597, 0.9931], ["Ba", 0.3739, 0.9428, 0.8468], ["O", 0.7679, 0.5336, 0.7749], ["O", 0.0414, 0.8945, 0.6146], ["O", 0.5508, 0.0004, 0.3601], ["Ba", 0.8749, 0.7878, 0.0695], ["Si", 0.8295, 0.593, 0.8742], ["O", 0.7487, 0.0102, 0.004], ["O", 0.931, 0.5081, 0.9159], ["O", 0.7843, 0.9459, 0.2071], ["Si", 0.3297, 0.9123, 0.1356], ["Ba", 0.1807, 0.9954, 0.3472], ["O", 0.7468, 0.1914, 0.8056], ["Ba", 0.1945, 0.4275, 0.7928], ["Ba", 0.558, 0.6867, 0.9655], ["O", 0.0276, 0.1408, 0.3631], ["O", 0.4194, 0.8637, 0.6392], ["Ba", 0.9089, 0.1141, 0.1873], ["O", 0.7527, 0.6068, 0.9795], ["O", 0.5441, 0.2611, 0.784], ["Ba", 0.1518, 0.1139, 0.6817], ["O", 0.2315, 0.9931, 0.0914], ["O", 0.6917, 0.6944, 0.3919], ["O", 0.596, 0.7585, 0.564], ["O", 0.1338, 0.5842, 0.914], ["O", 0.683, 0.3069, 0.6326], ["O", 0.36, 0.1485, 0.733], ["O", 0.4651, 0.625, 0.1407], ["Ba", 0.8931, 0.3534, 0.709], ["Si", 0.0677, 0.8227, 0.503], ["Ba", 0.7513, 0.3601, 0.445], ["Si", 0.0876, 0.5742, 0.581], ["O", 0.8824, 0.7084, 0.8395], ["O", 0.4598, 0.6545, 0.6853], ["O", 0.3984, 0.8579, 0.0398], ["O", 0.0775, 0.4242, 0.047], ["O", 0.9964, 0.8531, 0.3996], ["O", 0.9357, 0.0633, 0.5439], ["O", 0.6143, 0.0959, 0.6615], ["O", 0.1685, 0.036, 0.8898], ["O", 0.2485, 0.135, 0.4861], ["Ba", 0.4376, 0.0608, 0.5415], ["Ba", 0.319, 0.6823, 0.5295], ["Ba", 0.8255, 0.6642, 0.6091], ["Si", 0.4047, 0.4083, 0.9707], ["O", 0.8255, 0.8882, 0.6119], ["O", 0.648, 0.8362, 0.0874], ["O", 0.9876, 0.5208, 0.6435], ["O", 0.0667, 0.2714, 0.7757], ["O", 0.857, 0.5521, 0.4129], ["O", 0.1824, 0.6035, 0.6678], ["Ba", 0.9567, 0.1501, 0.9092], ["Ba", 0.5171, 0.7807, 0.2517], ["O", 0.5718, 0.8145, 0.7822], ["Ba", 0.3405, 0.1877, 0.0955], ["Si", 0.1844, 0.412, 0.1297], ["Si", 0.6943, 0.9562, 0.111], ["Si", 0.928, 0.9652, 0.6333], ["O", 0.0379, 0.6966, 0.54], ["O", 0.4004, 0.0024, 0.2074], ["O", 0.6451, 0.5463, 0.5413], ["O", 0.4578, 0.119, 0.9223]]}, "structure_after_r2scan": {"lattice_angstrom": [[12.704, 0.024, 0.012], [0.024, 11.945, -0.385], [0.012, -0.385, 12.362]], "sites_fractional": [["Ba", 0.7264, 0.9587, 0.8008], ["Ba", 0.4925, 0.4549, 0.2412], ["O", 0.4108, 0.5209, 0.9035], ["Si", 0.5127, 0.7708, 0.6778], ["Si", 0.6007, 0.6483, 0.4862], ["O", 0.8277, 0.6613, 0.2355], ["O", 0.9368, 0.0375, 0.7575], ["Ba", 0.1485, 0.3038, 0.3982], ["O", 0.1785, 0.2927, 0.1742], ["O", 0.5917, 0.0505, 0.1542], ["Ba", 0.8247, 0.4599, 0.1087], ["O", 0.0267, 0.975, 0.0408], ["O", 0.1381, 0.5168, 0.4714], ["Si", 0.0334, 0.5373, 0.9867], ["Si", 0.4321, 0.1944, 0.8133], ["Ba", 0.2794, 0.6627, 0.0674], ["Si", 0.9304, 0.1612, 0.4467], ["Si", 0.6477, 0.1961, 0.6965], ["O", 0.8409, 0.2555, 0.0694], ["O", 0.4937, 0.6307, 0.4181], ["Ba", 0.6523, 0.204, 0.0051], ["O", 0.9496, 0.2867, 0.499], ["O", 0.3088, 0.8265, 0.2356], ["O", 0.288, 0.4121, 0.0375], ["O", 0.6935, 0.4975, 0.2806], ["Si", 0.508, 0.0868, 0.2538], ["O", 0.9918, 0.6135, 0.0888], ["O", 0.369, 0.3057, 0.8703], ["Ba", 0.7277, 0.9701, 0.4435], ["O", 0.4939, 0.3631, 0.0368], ["Ba", 0.5788, 0.472, 0.7218], ["Ba", 0.029, 0.6304, 0.311], ["O", 0.8174, 0.1527, 0.3858], ["Ba", 0.0687, 0.7538, 0.7962], ["Si", 0.7673, 0.6015, 0.3294], ["O", 0.1849, 0.851, 0.9371], ["O", 0.1838, 0.5199, 0.1979], ["O", 0.4861, 0.2184, 0.2517], ["O", 0.2053, 0.8454, 0.5069], ["Si", 0.1483, 0.9669, 0.0025], ["Ba", 0.3707, 0.931, 0.8486], ["O", 0.7748, 0.527, 0.7648], ["O", 0.0412, 0.9113, 0.6162], ["O", 0.5404, 0.0273, 0.3621], ["Ba", 0.8615, 0.7844, 0.0756], ["Si", 0.8291, 0.5876, 0.8707], ["O", 0.7461, 0.9994, 0.02], ["O", 0.9293, 0.5014, 0.9088], ["O", 0.7637, 0.9477, 0.2255], ["Si", 0.3358, 0.915, 0.1474], ["Ba", 0.1793, 0.9882, 0.3479], ["O", 0.7192, 0.1821, 0.8035], ["Ba", 0.2037, 0.4342, 0.7912], ["Ba", 0.5552, 0.6837, 0.9676], ["O", 0.0229, 0.1285, 0.3597], ["O", 0.4201, 0.8556, 0.6418], ["Ba", 0.8991, 0.0991, 0.1835], ["O", 0.7494, 0.5982, 0.9735], ["O", 0.5286, 0.248, 0.7437], ["Ba", 0.157, 0.1112, 0.6745], ["O", 0.225, 0.9798, 0.1155], ["O", 0.6913, 0.6953, 0.4003], ["O", 0.6015, 0.7594, 0.5755], ["O", 0.1243, 0.591, 0.9171], ["O", 0.6896, 0.2974, 0.6267], ["O", 0.3539, 0.1237, 0.7339], ["O", 0.4646, 0.6226, 0.1416], ["Ba", 0.8997, 0.3427, 0.7023], ["Si", 0.0806, 0.8265, 0.5119], ["Ba", 0.7487, 0.3583, 0.4395], ["Si", 0.0906, 0.5741, 0.5824], ["O", 0.8777, 0.7096, 0.8482], ["O", 0.4661, 0.6452, 0.6826], ["O", 0.3984, 0.8607, 0.0448], ["O", 0.0792, 0.4157, 0.0296], ["O", 0.0264, 0.8433, 0.3976], ["O", 0.9257, 0.073, 0.5457], ["O", 0.6264, 0.0776, 0.6297], ["O", 0.1854, 0.0731, 0.9349], ["O", 0.2429, 0.1425, 0.489], ["Ba", 0.4268, 0.0504, 0.5431], ["Ba", 0.3219, 0.6756, 0.532], ["Ba", 0.8304, 0.6623, 0.6073], ["Si", 0.4007, 0.4084, 0.9647], ["O", 0.8322, 0.8927, 0.6194], ["O", 0.6391, 0.8295, 0.0967], ["O", 0.9925, 0.522, 0.6428], ["O", 0.0768, 0.2782, 0.7707], ["O", 0.8544, 0.5523, 0.4105], ["O", 0.1847, 0.6041, 0.6689], ["Ba", 0.994, 0.1786, 0.9275], ["Ba", 0.5202, 0.7796, 0.2624], ["O", 0.5649, 0.8176, 0.7912], ["Ba", 0.3313, 0.1808, 0.0747], ["Si", 0.1798, 0.4098, 0.118], ["Si", 0.6837, 0.9543, 0.1237], ["Si", 0.9278, 0.9796, 0.6379], ["O", 0.044, 0.7019, 0.5506], ["O", 0.3962, 0.0235, 0.2098], ["O", 0.6486, 0.5407, 0.54], ["O", 0.4723, 0.1186, 0.9083]]}, "run_times": ["r²SCAN and HSE06 on the channel's crystal in our DFT code (8 atoms): 55 s on 16 vCPUs (Intel Xeon).", "melt, quench and vibrations of the glass with PET-MAD, 6 runs (101 atoms): 2,441 to 2,555 s each on 4 vCPUs (AMD EPYC).", "r²SCAN relaxation of the glass in our DFT code, 6 runs (101 atoms): 226 to 687 s each on 16 vCPUs (AMD EPYC, Intel Xeon).", "levels of the glass in our DFT code, once with HSE06 and twice with dielectric-dependent PBE0, 6 runs (101 atoms): 217 to 261 s each on 16 vCPUs (AMD EPYC).", "melt and quench of the insulator on the channel with PET-MAD, 10 runs (236 atoms): 516 to 1,487 s each on 16 vCPUs (AMD EPYC, Intel Xeon).", "r²SCAN relaxation of the stack in our DFT code, 10 runs (236 atoms): 444 to 977 s each on 16 vCPUs (AMD EPYC, Intel Xeon)."]}